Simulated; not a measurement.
{"formula": "La2HfIr4Si3", "space_group": "P-4m2", "property": "electric field gradients and quadrupole couplings", "method": {"name": "r²SCAN", "program": "dft", "known_error": "These runs use's own PAW data, which differ from the ground state's."}, "notes": ["The gradients are for atoms at rest. Vzz is the tensor's principal value of largest size. A coupling is the size of eQVzz/h, for the isotope's tabulated quadrupole moment Q (Stone, IAEA, INDC(NDS)-0833, 2021). A site's number counts its element's sites in the structure's order.", "Spin–orbit coupling is left out, which can move the gradients at and beside Hf and Ir. In our tests it moved some heavy elements' by next to nothing, and Bi's in Bi₂Se₃ by over half."], "caution": "Some of these results are doubtful; see the notes after them.", "values": {"sites": {"La": {"Vzz_1e21_V_per_m2": 7.93, "asymmetry": 0.59, "isotope": "139La", "quadrupole_coupling_size_MHz": 39.5, "highest_NQR_line_MHz": 8.16}, "Hf": {"Vzz_1e21_V_per_m2": 13.1, "asymmetry": 0.0, "isotope": "177Hf", "quadrupole_coupling_size_MHz": 1069, "highest_NQR_line_MHz": 229}, "Ir1": {"Vzz_1e21_V_per_m2": 11.0, "asymmetry": 0.0, "Vzz_axis": "along c", "isotope": "191Ir", "quadrupole_coupling_size_MHz": 218, "highest_NQR_line_MHz": 109}, "Ir2": {"Vzz_1e21_V_per_m2": 4.72, "asymmetry": 0.0, "Vzz_axis": "along c", "isotope": "191Ir", "quadrupole_coupling_size_MHz": 93.2, "highest_NQR_line_MHz": 46.6}, "Ir3": {"Vzz_1e21_V_per_m2": 44.2, "asymmetry": 0.01, "Vzz_axis": "at right angles to c", "isotope": "191Ir", "quadrupole_coupling_size_MHz": 873, "highest_NQR_line_MHz": 436}, "Si1": {"Vzz_1e21_V_per_m2": 0.45, "asymmetry": 0.0}, "Si2": {"Vzz_1e21_V_per_m2": -1.86, "asymmetry": 0.12}}}, "structure": {"cell": {"a": 4.17, "c": 10.667}, "sites": [["La", "2g", 0, 0.5, 0.2608], ["Hf", "1a", 0, 0, 0], ["Ir", "1c", 0.5, 0.5, 0.5], ["Ir", "1d", 0, 0, 0.5], ["Ir", "2g", 0, 0.5, 0.8519], ["Si", "1b", 0.5, 0.5, 0], ["Si", "2g", 0, 0.5, 0.6193]], "relaxed_in": "r²SCAN", "starting_structure": "a calculated one from the Alexandria database"}, "ground_state": {"method": "r²SCAN", "program": "dft", "energy_above_hull_meV_per_atom": 25, "magnetic_order": "none"}, "notes_on_the_results": {"notes": ["By Löwdin's projections in the DFT code, Ir1's d orbitals hold 8.08 electrons, and dxy + dx²−y² − (dxz + dyz)/2 − dz² is −0.23, with z along the axis of Vzz; Ir2's d orbitals hold 8.06 electrons, and dxy + dx²−y² − (dxz + dyz)/2 − dz² is −0.18, with z along the axis of Vzz; Ir3's d orbitals hold 8.07 electrons, and dxy + dx²−y² − (dxz + dyz)/2 − dz² is −0.02, with z along the axis of Vzz. These counts move charge from anions to cations, so they compare only between sites with like neighbours, and to about 0.03 electron. A positive imbalance makes Vzz more positive, but uneven p orbitals, which aren't counted, often outweigh it.", "The gradient at Ir1, Ir2 and Ir3 is less sure than the known error says.", "At La, Hf, Si1 and Si2, a coarser mesh of k-points may change the gradient by up to a quarter, or by 0.04 × 10²¹ V/m² where it is small."]}, "run_times": {"this_property": ["r²SCAN single point with electric field gradients (10 atoms, 2,250 k-points): 2.1 min on 4 vCPUs (Intel Xeon).", "r²SCAN single point with electric field gradients on a coarser k-mesh as a check (10 atoms, 968 k-points): 44 s on 4 vCPUs (Intel Xeon).", "r²SCAN single point (10 atoms, 486 k-points): 50 s on 4 vCPUs (AMD EPYC).", "Together these used 15 vCPU-minutes."]}}